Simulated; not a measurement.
{"formula": "NH4Ti(C2O4)2·2H2O", "space_group": "P6_422", "property": "band gap and magnetic moments under pressure", "method": {"name": "r²SCAN+U+rVV10 (U = 1.4 eV on Ti), from cells of slightly less and more volume with the shape and atoms relaxed, at 0 K", "program": "dft", "known_error": "In our tests of r²SCAN on nine mostly stiff crystals without moments, the gap's dE/d ln V was on average 1.0 eV from the measured one and its dE/dP 7 meV per GPa, though a soft crystal's error per GPa can be many times that, and those tests say nothing of a magnet's slopes."}, "notes": ["The remaining notes are on the crystal's structure and ground state.", "r²SCAN+U+rVV10 can choose the wrong magnetic order, or give one to a crystal that really has none.", "A U can give moments to a compound with one d electron that really has none, as it does the metal SrVO₃, and VO₂, whose ions really pair."], "caution": "Some of these results are doubtful; see the notes after them.", "structure": {"cell": {"a": 8.891, "c": 10.885}, "sites": [["N", "3a", 0, 0, 0], ["H", "12k", 0.0261, 0.105, 0.721], ["H", "12k", 0.101, 0.3639, 0.8203], ["Ti", "3c", 0.5, 0, 0], ["C", "6j", 0.211, 0.422, 0.5], ["C", "6j", 0.3091, 0.6182, 0.5], ["O", "6h", 0.2494, 0, 0.5], ["O", "12k", 0.0753, 0.3487, 0.4369], ["O", "12k", 0.2386, 0.5498, 0.2244]], "relaxed_in": "r²SCAN+U+rVV10 (U = 1.4 eV on Ti)", "starting_structure": "a measured one from the Crystallography Open Database"}, "values": {"gap_slope_with_pressure_meV_per_GPa": -99.5, "gap_slope_with_log_volume_eV": 4.81, "least_direct_gap_slope_with_log_volume_eV": null, "log_moment_slope_with_log_volume": null, "hydrostatic_bulk_modulus_GPa": 48.4}, "ground_state": {"method": "r²SCAN+U+rVV10", "program": "dft", "energy_above_hull_meV_per_atom": 64, "band_gap_eV": 1.84, "magnetic_order": "antiferromagnetic"}, "notes_on_the_results": {"notes": ["With 2% less and more volume (steps of 0.02 in ln V), and the shape and atoms relaxed, in the same magnetic order, the pressure changes by +1.00 and −0.93 GPa, which is a bulk modulus of 48.4 GPa. Each 1% of volume changes a by 0.24% and c by 0.53%.", "The r²SCAN+U+rVV10 gap changes by −100 meV when squeezed and by +92 meV when stretched, so dE/d ln V is 4.81 eV and dE/dP is −99.5 meV per GPa.", "The least direct gap changes by −104 meV when squeezed and by +88 meV when stretched. Those make no single slope. The squeezed side alone gives a dE/d ln V of 5.21 eV and the stretched side 4.40, and neither counts as a result.", "The moments are too weak for a slope, at 0.048 μB per atom. From the squeezed cell to the stretched one, the integral of the spin density's size is 0.048, 0.048 and 0.048 μB per atom."]}, "run_times": {"this_property": ["r²SCAN+U+rVV10 relaxation in a fixed cell, 7 runs (144 atoms, 50 k-points, spin-polarised): from 2.3 min (3 steps) to 3.5 min (5 steps) on 16 vCPUs (AMD EPYC), summing to 20 min.", "r²SCAN+U+rVV10 single point with band energies, 3 runs (144 atoms, 50 k-points, bands at 13 k-points, spin-polarised): 1.9 to 2.2 min each on 16 vCPUs (AMD EPYC), summing to 6.1 min.", "Together these used 6.9 vCPU-hours."]}}